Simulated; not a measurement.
{"subject": "β-Ga₂O₃ with H on 5.56% of the O sites (3.2×10²¹ cm⁻³)", "series": ["Dopants on 5.56% of the O sites of β-Ga₂O₃ (3.2×10²¹ cm⁻³)", "H on O in β-Ga₂O₃"], "host": {"name": "β-Ga₂O₃", "space_group": "C2/m", "conventional_vectors_ang": {"a": [12.256, 0.0, 0.005], "b": [0.0, 3.04, 0.0], "c": [-1.389, 0.0, 5.641]}, "about": "Its lattice was relaxed beforehand in our DFT code, with r²SCAN.", "conduction_edge_at": "Γ", "valence_edge_at": "a point 0.70 Å⁻¹ from Γ"}, "cell": {"about": "One neutral dopant in a periodic cell with the undoped lattice, so the dopants form an ordered array, all of them substitutional, with no pairs, clusters or compensating defects. It doesn't show whether so much can be dissolved, or how much of it would be active in a real sample. In particular, one neutral dopant can't form a negative DX centre by taking another's electron.", "formula": "Ga12O17H", "nearest_dopants_apart_ang": 5.8, "vectors_ang": [[-1.389, 0.0, 5.641], [6.128, 4.56, 0.002], [-6.128, 4.56, -0.002]]}, "structure": {"method": "r²SCAN in VASP 6.6.1 (our patched build), on a k-mesh of 4×4×4, shifted off Γ, with our own optimiser. PBEsol first relaxed 13 starts with no symmetry in a cell of 60 atoms: the dopant on each of the 3 distinct sites, and on the best one or two, with its neighbours moved out or in, with a bond broken in either of two ways, and shaken. r²SCAN then relaxed the lowest few there, each with the symmetry that it nearly had, and the best once more with no symmetry and a bond stretched. The lowest, and up to three others that might be lower at this concentration, were then relaxed in this cell. A form with less symmetry is taken only if it's lower by about 0.03 eV. In r²SCAN, a dopant whose valence differs from the replaced atom's began with a moment, and unless one is given lost it, or was lower without it. A hybrid's own relaxation, which wasn't run, might trap a carrier that this leaves free.", "site": "O 4i, beside 3 Ga (1 of them tetrahedral)", "point_group": "m", "keeps_the_site's_symmetry": true, "dopant's_move_ang": 0.12, "bonds_ang": ["Ga 1.682", "Ga 2.119", "Ga 2.119"], "the_replaced_atom's_bonds_ang": ["Ga 1.836", "Ga 1.945", "Ga 1.945"], "atoms_near_the_dopant_ang": ["H 0.000 0.000 0.000", "Ga -0.388 0.000 -1.636", "Ga -0.343 1.579 1.371", "Ga -0.343 -1.579 1.371", "O -0.490 0.000 2.593", "O -2.206 -1.509 0.902", "O -2.206 1.509 0.902", "O -1.436 1.511 -1.966", "O -1.436 -1.511 -1.966"], "other_forms": [{"energy_over_it_eV": 0.16, "site": "O 4i, beside 3 Ga (2 of them tetrahedral)", "point_group": "m", "keeps_the_site's_symmetry": true, "dopant's_move_ang": 0.23, "bonds_ang": ["Ga 1.725", "Ga 1.725", "Ga 2.342"]}], "notes": ["Another site or form lies close, and the other methods might prefer it."]}, "lattice_strain": {"method": "r²SCAN in VASP 6.6.1 (our patched build): the doped cell's stress, less the undoped cell's and corrected for the plane waves' cutoff and the forces left on its atoms, over the host's stiffness. This is the strain that would free the cell, to first order, averaged over the dopant's orientations. It includes the free carriers' own effect. The bands below are at the undoped lattice, and the gap's further change is the undoped host's under this strain, in r²SCAN.", "known_error": "Against measured lattices, for 17 dopants in Si, Ge, diamond, GaAs, GaSb and two oxides, the median error in the strain over the dopants' density was 0.25 Å³, or 9%, with every sign right, which passed our check. In those oxides, Nb's in SrTiO₃ was 1% too large, and Sn's in In₂O₃ 37% too small. It has no layered host.", "mean_linear_strain_percent": 0.452, "by_axis_percent": {"along a": 0.55, "along b": 0.222, "normal to a and b": 0.585}, "linear_strain_over_the_dopants'_density_ang3": 1.43, "gap's_further_change_eV": -0.11}, "bands": {"method": "Each method is a self-consistent run in VASP 6.6.1 (our patched build) on the structure above, with a Gaussian smearing of 0.08 eV and no spin–orbit coupling. Our own script unfolds its orbitals by projecting them on the host's Bloch states. A doped cell's band edge is where most of the weight of the host's edge state has gone, so the dopant's own states may lie in the gap beyond it. Where the dopant splits degenerate states, an edge or valley is the mean of those that fold onto one k-point of the cell. Changes are from the same cell with no dopant, and an edge's own shift is against the mean potential at the cores of the host's atoms beyond the dopant's neighbours. A share on an atom is that of the weight within all the atoms' spheres. Carriers count as free where over half of their orbital (or 35%, if that gives a whole number of them) lies on the host's few states nearest the edge, or nearly all on its nearest dozen, and the edge itself holds some. Two filled orbitals that share one such state evenly count as one. The plane waves reach 430 eV, with the PAW files Ga_d_GW, H_GW and O_GW. The array folds host states near the conduction edge onto each other, and the dopant's self-consistent potential mixes them. The scattering potential is the root-mean-square matrix element between those that first become nearly level, about 1.74 eV from the edge and 0.87 Å⁻¹ apart, times the cell's volume. Where a second band is nearly level at the same wavevector, the mean includes the element with it too, which may be zero by symmetry. In the Born approximation the rate of scattering between them goes as its square. It isn't a mobility, and says nothing of scattering between other states. It's left out where the dopant mixes them strongly with further levels.", "known_error": "Which of a dopant's carriers are bound, and its own levels, weren't checked against measurements, and one dopant in a cell can't be a mixture of charge states. Mo on 6.25% of In₂O₃'s In sites has no free electrons here in HSE06, though measured Mo-doped films have 2 to 5×10²⁰ cm⁻³. In our tests on F in ZnO and Al in Si, a cutoff of 620 eV with finer grids moved the meta-GGAs' change of gap, Fermi level and mass by at most 1%. For Al in 54 atoms of Si, a finer k-mesh moved HSE06's by 3%, 1% and under 1%. The array's shape matters. For 147 dopants in two shapes of cell, scaled to one concentration, r²SCAN's change of gap differed by a median of 0.012 eV (28% of it), and for one in ten by over 0.04 eV, or more than its own size. ", "HSE06, a screened hybrid": {"k_mesh": "3×3×3, through Γ", "spin": "It was run without spin.", "outcome": "The dopant mixes so strongly with the host's conduction band that its electrons are neither clearly free nor clearly bound, so they are given no number, Fermi level or mass.", "undoped_gap_eV": 4.151, "gap_change_eV": 0.366, "conduction_edge": {"shift_eV": 0.268, "weight_kept_percent": 90, "on_the_dopant_percent": 3.0}, "valence_edge": {"shift_eV": -0.098, "weight_kept_percent": 82, "on_the_dopant_percent": 0.2}, "scattering_potential_for_electrons_eV_ang3": 160.0}, "r²SCAN, a meta-GGA": {"k_mesh": "6×6×6, shifted off Γ", "spin": "It was run without spin.", "outcome": "The dopant mixes so strongly with the host's conduction band that its electrons are neither clearly free nor clearly bound, so they are given no number, Fermi level or mass.", "undoped_gap_eV": 2.965, "gap_change_eV": 0.512, "conduction_edge": {"shift_eV": 0.413, "weight_kept_percent": 89, "on_the_dopant_percent": 3.1}, "valence_edge": {"shift_eV": -0.099, "weight_kept_percent": 82, "on_the_dopant_percent": 0.1}, "scattering_potential_for_electrons_eV_ang3": 150.0}, "TASK, a meta-GGA made for band gaps": {"k_mesh": "6×6×6, shifted off Γ", "spin": "It was run without spin.", "outcome": "The dopant mixes so strongly with the host's conduction band that its electrons are neither clearly free nor clearly bound, so they are given no number, Fermi level or mass.", "undoped_gap_eV": 4.06, "gap_change_eV": 0.448, "conduction_edge": {"shift_eV": 0.353, "weight_kept_percent": 90, "on_the_dopant_percent": 2.5}, "valence_edge": {"shift_eV": -0.095, "weight_kept_percent": 83, "on_the_dopant_percent": 0.2}, "scattering_potential_for_electrons_eV_ang3": 150.0}, "LAK, a meta-GGA made for gaps and bonding": {"k_mesh": "6×6×6, shifted off Γ", "spin": "It was run without spin.", "outcome": "The dopant mixes so strongly with the host's conduction band that its electrons are neither clearly free nor clearly bound, so they are given no number, Fermi level or mass.", "undoped_gap_eV": 3.246, "gap_change_eV": 0.505, "conduction_edge": {"shift_eV": 0.408, "weight_kept_percent": 90, "on_the_dopant_percent": 3.0}, "valence_edge": {"shift_eV": -0.097, "weight_kept_percent": 82, "on_the_dopant_percent": 0.1}, "scattering_potential_for_electrons_eV_ang3": 150.0}, "agreement": "At the undoped lattice the gap widens in HSE06, r²SCAN, TASK and LAK."}, "run_times": ["PBEsol relaxation of a doped cell in VASP, 13 runs (60 atoms): 184 to 879 s each on 8 vCPUs (AMD EPYC, Intel Xeon).", "r²SCAN relaxation of a doped cell in VASP, 5 runs (60 atoms): 1,039 to 2,908 s each on 32 vCPUs (AMD EPYC).", "r²SCAN relaxation of a doped cell in VASP, 2 runs (30 atoms): 1,043 to 1,248 s each on 16 vCPUs (AMD EPYC).", "r²SCAN bands of the doped cell in VASP (30 atoms): 1,003 s on 16 vCPUs (AMD EPYC).", "r²SCAN stress of the doped cell in VASP (30 atoms): 1,270 s on 16 vCPUs (AMD EPYC).", "r²SCAN stress of the undoped cell in VASP (30 atoms): 1,010 s on 16 vCPUs (AMD EPYC).", "r²SCAN bands of the undoped cell in VASP (30 atoms): 691 s on 16 vCPUs (AMD EPYC).", "TASK bands of the doped cell in VASP (30 atoms): 1,154 s on 16 vCPUs (AMD EPYC).", "TASK bands of the undoped cell in VASP (30 atoms): 746 s on 16 vCPUs (AMD EPYC).", "LAK bands of the doped cell in VASP (30 atoms): 1,005 s on 16 vCPUs (AMD EPYC).", "LAK bands of the undoped cell in VASP (30 atoms): 628 s on 16 vCPUs (AMD EPYC).", "HSE06 bands of the doped cell in VASP (30 atoms): 2,682 s on 32 vCPUs (AMD EPYC).", "HSE06 bands of the undoped cell in VASP (30 atoms): 3,054 s on 32 vCPUs (AMD EPYC)."]}